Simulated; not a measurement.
{"formula": "LiCuVO4", "space_group": "Imma", "property": "a calculation that gave no result", "of": {"calculation": "magnetocrystalline anisotropy", "settings": {"functional": "r2SCAN", "self-consistent": false}}, "method": {"name": "magnetocrystalline anisotropy, for the crystal as relaxed in r²SCAN+U (U = 3 eV on Cu and 1 eV on V)", "program": "dft"}, "notes": ["The remaining notes are on the crystal's structure and ground state.", "In our tests on ten oxides and oxychlorides of divalent Cu, the gap in r²SCAN with a U missed measured ones by 0.4 eV on average, and was from 1.0 too narrow to 0.4 too wide.", "r²SCAN+U can choose the wrong magnetic order, or give one to a crystal that really has none."], "caution": "The crystal's structure or ground state is in some doubt; see the notes after the results.", "structure": {"cell": {"a": 5.647, "b": 5.76, "c": 8.74}, "sites": [["Li", "4c", 0.25, 0.25, 0.25], ["Cu", "4a", 0, 0, 0], ["V", "4e", 0, 0.25, 0.6167], ["O", "8h", 0, 0.0142, 0.7273], ["O", "8i", 0.2378, 0.25, -0.0008]], "relaxed_in": "r²SCAN+U (U = 3 eV on Cu and 1 eV on V)", "starting_structure": "a measured one from the Crystallography Open Database"}, "ground_state": {"method": "r²SCAN+U", "program": "dft", "energy_above_hull_meV_per_atom": 1, "magnetic_order": "antiferromagnetic"}, "notes_on_the_results": {"notes": ["The anisotropy is not settled, since the spins' response to spin–orbit coupling comes out unstable. An unstable response may be the method's fault, or the calculated collinear order may be no minimum.", "The remaining notes are on the crystal's structure and ground state.", "Learned potentials relaxed some other structures of this formula and put them higher, and DFT didn't calculate them, so one may still be lower."]}, "run_times": {"this_calculation": ["r²SCAN single point with force-theorem magnetic anisotropy, stopped by an error, 3 runs (28 atoms, 32 k-points, spin-polarised): 58 to 95 s each on 16 vCPUs (AMD EPYC), summing to 3.9 min."]}}